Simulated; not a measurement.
{"formula": "Fe2PdAu", "space_group": "P4/mmm", "property": "electric field gradients and quadrupole couplings", "method": {"name": "r²SCAN", "program": "our DFT code", "known_error": "These runs use our DFT code's usual PAW data, as the ground state did."}, "notes": ["The gradients are for atoms at rest. Vzz is the tensor's principal value of largest size. A coupling is the size of eQVzz/h, for the isotope's tabulated quadrupole moment Q (Stone, IAEA, INDC(NDS)-0833, 2021).", "Spin–orbit coupling is left out, which can move the gradients at and beside Au. In our tests it moved some heavy elements' by next to nothing, and Bi's in Bi₂Se₃ by over half.", "The gradients are those of the magnetic state, whose order, uneven filling of the orbitals or slight distortion can give a site a gradient or an asymmetry that the structure's symmetry forbids. Where it makes a site's atoms differ, the largest is given. An NQR line leaves out the hyperfine field of that order, which would split it.", "The remaining notes are on the crystal's structure and ground state.", "r²SCAN puts the magnetic metals Cr, Fe and Co too low in energy beside many of their compounds, so one that has been made can seem unstable, most of all where that element is among its competing phases.", "r²SCAN can give a metal moments that are too large, or that the real one lacks, and can choose the wrong order."], "caution": "Some of these results are doubtful; see the notes after them.", "structure": {"cell": {"a": 3.831, "c": 3.898}, "sites": [["Fe", "2e", 0, 0.5, 0.5], ["Pd", "1a", 0, 0, 0], ["Au", "1c", 0.5, 0.5, 0]], "relaxed_in": "r²SCAN", "starting_structure": "a calculated one from the Alexandria database"}, "values": {"sites": {"Fe": {"Vzz_1e21_V_per_m2": 5.54, "asymmetry": 0.29}, "Pd": {"Vzz_1e21_V_per_m2": 0.73, "asymmetry": 0.0, "isotope": "105Pd", "quadrupole_coupling_size_MHz": 11.7, "highest_NQR_line_MHz": 3.51}, "Au": {"Vzz_1e21_V_per_m2": 3.21, "asymmetry": 0.0, "Vzz_axis": "along c", "isotope": "197Au", "quadrupole_coupling_size_MHz": 42.5, "highest_NQR_line_MHz": 21.3}}}, "ground_state": {"method": "r²SCAN", "program": "our DFT code", "energy_above_hull_meV_per_atom": 51, "magnetic_order": "ferromagnetic"}, "notes_on_the_results": {"notes": ["By Löwdin's projections in our DFT code, Au's d orbitals hold 9.64 electrons, and dxy + dx²−y² − (dxz + dyz)/2 − dz² is +0.02, with z along the axis of Vzz. These counts move charge from anions to cations, so they compare only between sites with like neighbours, and to about 0.03 electron. A positive imbalance makes Vzz more positive, but uneven p orbitals, which aren't counted, often outweigh it.", "The gradient at Pd is what is left of large parts that cancel. In our repeats of gradients over 0.3 × 10²¹ V/m² that passed our other checks, our DFT code's and VASP's sizes differed by over a quarter at 3 of 36 sites of Pd.", "The gradient at Au is less sure than the known error says. Those of linear gold(I) were 11 to 38% too small, and those of square-planar gold(III) up to 1.9 mm/s off, most of all where the measured one is near zero.", "At Fe and Pd, a coarser mesh of k-points may change the gradient by up to a quarter, or by 0.04 × 10²¹ V/m² where it is small."]}, "run_times": {"this_property": ["Our DFT code, r²SCAN single point with electric field gradients (4 atoms, 17,640 k-points, spin-polarised): 82 s on 16 vCPUs (Intel Xeon).", "Our DFT code, r²SCAN single point with electric field gradients on a coarser k-mesh as a check (4 atoms, 6,750 k-points, spin-polarised): 54 s on 4 vCPUs (Intel Xeon).", "Our DFT code, r²SCAN single point (4 atoms, 3,456 k-points, spin-polarised): 93 s on 4 vCPUs (Intel Xeon).", "Together these used 32 vCPU-minutes."]}}